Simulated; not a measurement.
{"formula": "ScHfAl2", "space_group": "P4/mmm", "property": "orbital make-up of the electronic states", "method": {"name": "r²SCAN, with Löwdin's projections of the states", "program": "our DFT code", "known_error": "In our tests on 61 crystals, our DFT code and VASP agreed within 0.05 eV on a centre and 1 point on a share nine times in ten, but another choice of orbitals often changes a share by 10 to 60% of itself, and typically moves a centre by 0.1 eV, or by 0.3 for an early metal's d and 0.7 for a metal's p."}, "notes": ["Our DFT code projects the states on free atoms' orbitals, made orthogonal by Löwdin's method, and our own script averages over energy, so counts and shares are approximate.", "The values leave out spin–orbit coupling."], "caution": "The crystal's structure or ground state is in some doubt; see the notes after the results.", "structure": {"cell": {"a": 4.259, "c": 4.184}, "sites": [["Sc", "1a", 0, 0, 0], ["Hf", "1c", 0.5, 0.5, 0], ["Al", "2e", 0, 0.5, 0.5]], "relaxed_in": "r²SCAN", "starting_structure": "a calculated one from the Alexandria database"}, "values": {"filled_shells": null, "shares_at_the_fermi_level_percent": null}, "ground_state": {"method": "r²SCAN", "program": "our DFT code", "energy_above_hull_meV_per_atom": 86, "magnetic_order": "antiferromagnetic"}, "notes_on_the_results": {"notes": ["A run for this analysis departs from the ground state's: a moment differs by 0.38 μB. So one of the two isn't converged, or they are in different states. For that reason its figures, which follow, don't count as the crystal's values. Filled states per atom, of the shells that this analysis covers, with their centre, and in brackets their mean energies around the 10% and the 90% mark: Sc 3d, 1.9 electrons at −1.66 eV (−4.62 to −0.17); Hf 5d, 3.2 electrons at −1.89 eV (−4.90 to −0.26); Al 3p, 2.3 electrons at −2.81 eV (−6.24 to −0.84). Energies are from the Fermi level, and states are counted down to −17 eV. A shell may have gaps between its marks, and a little weight in a distant band can pull either one far out. The d shell of Sc is wide enough to take in part of its neighbours' states, so its count can be too high.", "A run for this analysis departs from the ground state's: a moment differs by 0.38 μB. So one of the two isn't converged, or they are in different states. For that reason its figures, which follow, don't count as the crystal's values. States at the Fermi level, per eV and per atom of each element: Sc 3d 0.732, Hf 5d 0.818 and Al 3p 0.164. So the states there are 36% Sc 3d, 40% Hf 5d, 16% Al 3p and 8% in other orbitals. The d shell of Sc is wide enough to take in part of its neighbours' states, so its share can be too high. All the states, of both spins, per eV and atom: 0.512 at the Fermi level. Below it they average 0.747 over 0.3 eV and 0.576 over 1.5 eV, and above it 0.836 and 0.617. Averaged over about 0.1 eV, the curve that gives those means has 0.880 at its own Fermi level, so the figures at the Fermi level depend much on how the states are smeared and sampled. Within 1.5 eV of the Fermi level, and averaged over about 0.1 eV, that density is highest (0.88) at +0.05 eV, and stays above half of that from −0.72 to +0.97 eV. It is lowest (0.33) at +1.10 eV.", "The remaining notes are on the crystal's structure and ground state.", "DFT often gives a metal weak moments that the real one lacks, so this one's may not be real."]}, "run_times": {"this_property": ["Our DFT code, r²SCAN single point with density of states, 4 runs (8 atoms, 2,048-point k-mesh for the density of states, spin-polarised): from 20 s (320 k-points) to 53 s (1,183 k-points) on 16 vCPUs (Intel Xeon), summing to 2.5 min."]}}